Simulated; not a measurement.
{"formula": "Sc2Mg2Cu2AgZn", "space_group": "P-4m2", "property": "relaxed structure and formation energy", "method": {"name": "r²SCAN", "program": "dft", "known_error": "On alloys and other crystals with few anions or none in our tests, it missed measured formation enthalpies by 0.05 eV per atom and volumes by 1.5% on average. Its competing phases and elements may have used any of our builds. Put on one zero, their energies agreed within 0.13 meV per atom in nine of ten, but about one magnetic run in fifty ended in another state."}, "notes": ["A learned potential took the relaxation's first steps, and DFT finished it. No distortion of lower symmetry was looked for, except any that an order of spins or orbitals brings, so the crystal may be unstable against one.", "The hull is built from a list of measured and predicted phases of these elements, in the same method. Most of those were relaxed by a learned potential and then loosely by DFT, which in a few left the potential's cell as it was.", "In our tests the cohesive energies of 22 transition metals missed by 0.4 eV per atom on average, and a compound carries its elements' errors in proportion.", "The states at the Fermi level are averaged over about 0.1 eV.", "A label such as Cu1 counts that element's sites, in the structure's order.", "The formation energy is relative to hcp Sc (ferromagnetic in r²SCAN, unlike the real metal; the moments lower that metal by about 40 meV per Sc atom), hcp Mg, fcc Cu, fcc Ag and hcp Zn.", "Our list of phases has no other structure of this formula, so none was compared."], "structure": {"cell": {"a": 4.584, "c": 6.507}, "sites": [["Sc", "2g", 0, 0.5, 0.256], ["Mg", "2g", 0, 0.5, 0.7482], ["Cu", "1a", 0, 0, 0], ["Cu", "1c", 0.5, 0.5, 0.5], ["Ag", "1b", 0.5, 0.5, 0], ["Zn", "1d", 0, 0, 0.5]], "relaxed_in": "r²SCAN", "before_relaxation": {"source": "a calculated one from the Open Quantum Materials Database", "space_group": "P-4m2", "cell": {"a": 4.617, "c": 6.528}, "sites": [["Sc", "2g", 0, 0.5, 0.2551], ["Mg", "2g", 0, 0.5, 0.7484], ["Cu", "1a", 0, 0, 0], ["Cu", "1c", 0.5, 0.5, 0.5], ["Ag", "1b", 0.5, 0.5, 0], ["Zn", "1d", 0, 0, 0.5]]}}, "values": {"formation_energy_eV_per_atom": -0.236, "energy_above_hull_meV_per_atom": 25, "cohesive_energy_eV_per_atom": 3.19, "band_gap_eV": 0.0, "states_at_fermi_level_per_eV_per_atom": 0.59, "unenhanced_sommerfeld_coefficient_mJ_per_K2_per_mol_of_atoms": 1.4, "density_g_per_cm3": 5.33, "volume_Å3_per_atom": 17.09, "magnetic_order": "none", "dimensions_of_bonding": 3, "is_polar": false, "nearest_neighbours_Å": {"Sc–Cu": 2.79, "Sc–Zn": 2.79, "Mg–Cu": 2.8, "Mg–Ag": 2.82}, "neighbours": {"Sc": "4 Cu (2 at 2.79 and 2 at 2.83 Å), 2 Zn at 2.79 Å, 2 Ag at 2.83 Å and 6 Mg (1 at 3.20, 4 at 3.24 and 1 at 3.30 Å)", "Mg": "4 Cu (2 at 2.80 and 2 at 2.82 Å), 2 Zn at 2.80 Å, 2 Ag at 2.82 Å and 6 Sc (1 at 3.20, 4 at 3.24 and 1 at 3.30 Å)", "Cu1": "4 Mg at 2.82 Å, 4 Sc at 2.83 Å, 4 Ag at 3.24 Å and 2 Zn at 3.25 Å", "Cu2": "4 Sc at 2.79 Å, 4 Mg at 2.80 Å, 4 Zn at 3.24 Å and 2 Ag at 3.25 Å", "Ag": "4 Mg at 2.82 Å, 4 Sc at 2.83 Å and 6 Cu (4 at 3.24 and 2 at 3.25 Å)", "Zn": "4 Sc at 2.79 Å, 4 Mg at 2.80 Å and 6 Cu (4 at 3.24 and 2 at 3.25 Å)"}, "lowest_mixture_of_other_formulas": [{"formula": "Mg2Ag", "space_group": "Fd-3m", "share_of_atoms": 0.25, "formation_energy_eV_per_atom": -0.16, "structure_is_from": "Alexandria"}, {"formula": "ScZn", "space_group": "Pm-3m", "share_of_atoms": 0.25, "formation_energy_eV_per_atom": -0.407, "structure_is_from": "the Materials Project"}, {"formula": "ScMgCu4", "space_group": "F-43m", "share_of_atoms": 0.25, "formation_energy_eV_per_atom": -0.226, "structure_is_by_analogy": true}, {"formula": "ScCu", "space_group": "Pm-3m", "share_of_atoms": 0.167, "formation_energy_eV_per_atom": -0.27, "structure_is_from": "the Materials Project"}, {"formula": "MgAg", "space_group": "Pm-3m", "share_of_atoms": 0.083, "formation_energy_eV_per_atom": -0.211, "structure_is_from": "the Materials Project"}], "energy_above_that_mixture_meV_per_atom": 25}, "notes_on_the_results": {"notes": ["No lower state came from starting with parallel or opposed spins."]}, "run_times": {"relaxation_and_ground_state": ["The learned potential PET-MAD, first guess at the structure, which DFT may not use (8 atoms): 14 s on 4 vCPUs (AMD EPYC).", "r²SCAN single point, 9 runs: from 11 s (8 atoms, 256 k-points, light settings) to 35 s (16 atoms, 128 k-points, spin-polarised, light settings) on 4 vCPUs (AMD EPYC), summing to 3.1 min.", "r²SCAN single point, 2 runs (16 atoms, 128 k-points, spin-polarised, light settings): 13 to 17 s each on 16 vCPUs (AMD EPYC).", "r²SCAN relaxation (8 atoms, 256 k-points, 4 steps): 18 s on 4 vCPUs (AMD EPYC).", "r²SCAN single point with band energies (8 atoms, 360 k-points, bands at 157 k-points): 31 s on 4 vCPUs (AMD EPYC).", "Together these used 25 vCPU-minutes."]}}